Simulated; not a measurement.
{"formula": "Cr(NH3)4ICl2", "space_group": "C2/m", "property": "altermagnetism and spin splitting", "method": {"name": "r²SCAN+U+rVV10 (U = 1 eV on Cr)", "program": "dft", "known_error": "Its classing of a given order agreed with a second analysis for all 137 antiferromagnets in our tests, so it is as sure as the calculated order and structure."}, "notes": ["These values belong to the calculated collinear order, which may well not be the real one, and another order would have others.", "The values leave out spin–orbit coupling.", "The remaining notes are on the crystal's structure and ground state.", "In our tests on oxides, the gap in r²SCAN with a U missed measured ones by 0.5 eV on average, and was about as often too wide as too narrow.", "With spin–orbit coupling a gap in r²SCAN+U+rVV10 is usually too narrow, so it needn't be nearer the real one than the gap without.", "r²SCAN+U+rVV10 can choose the wrong magnetic order, or give one to a crystal that really has none."], "caution": "The crystal's structure or ground state is in some doubt; see the notes after the results.", "values": {"is_altermagnet": false, "largest_spin_moment_within_a_sphere_μB": 2.54}, "structure": {"cell": {"a": 9.803, "b": 8.453, "c": 5.906, "beta": 109.32}, "sites": [["Cr", "2a", 0, 0, 0], ["N", "8j", 0.1281, 0.1725, 0.2208], ["H", "8j", 0.0903, 0.203, 0.3561], ["H", "8j", 0.1369, 0.2751, 0.1359], ["H", "8j", 0.2319, 0.133, 0.2983], ["I", "2d", 0, 0.5, 0.5], ["Cl", "4i", 0.1604, 0, 0.7813]], "relaxed_in": "r²SCAN+U+rVV10 (U = 1 eV on Cr)", "starting_structure": "a calculated one from the Materials Project"}, "ground_state": {"method": "r²SCAN+U+rVV10", "program": "dft", "energy_above_hull_meV_per_atom": 0, "magnetic_order": "antiferromagnetic", "kind_of_order_is_decided_in_this_method": false}, "notes_on_the_results": {"notes": ["In the calculated order, spins are opposed in all of the Cr–Cr pairs at 5.91 Å and in all at 6.47 Å. The real crystal's pattern can be another.", "It isn't an altermagnet, since a translation takes one spin's atoms to the other's, which makes the two spins' bands the same at every k-point. None of the orders that were searched is one.", "The remaining notes are on the crystal's structure and ground state.", "The magnetic order is undecided, since the lowest states are too close to rank with confidence.", "The gap depends on the order: in r²SCAN+U+rVV10 and on the same k-points, another state, with a net moment of 3.0 μB per formula unit, has a gap that is 0.11 eV narrower."]}}